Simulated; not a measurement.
{"formula": "Rb3SrCe2O6", "space_group": "C2/m", "property": "orbital make-up of the electronic states", "method": {"name": "r²SCAN+U (U = 1 eV on Ce), with Löwdin's projections of the states", "program": "dft", "known_error": "We haven't tested it with a U on an f shell, and without a U another choice of orbitals often changes a share by 10 to 60% of itself, and typically moves a centre by 0.1 eV, or by 0.3 for an early metal's d and 0.7 for a metal's p."}, "notes": ["The DFT code projects the states on free atoms' orbitals, made orthogonal by Löwdin's method, and our own script averages over energy, so counts and shares are approximate.", "A shell's centre is the mean energy of the middle 80% of its filled states, over all its element's atoms, and its marks are the means around their 10% and 90% points. Its count includes its share of the bonds, so a formally empty shell has one too.", "What a shell has below the lowest energy that is counted, as in the 2s bands of N, O and F, is left out, so its count can be short.", "Energies are from the Fermi level, and states are counted down to −12 eV, or −17 for Rb 4p. A shell may have gaps between its marks, so its centre is a mean and needn't be a level. Weight in a distant band can pull a mark far out, and the centre too.", "The U lowers the filled states of the shell that it acts on and raises the empty ones, so these figures depend on its size.", "Densities of states are of both spins, and are converged to about 5%, except beside narrow peaks and in dips. Those at the Fermi level are averaged over about 0.1 eV, so beside a steep edge they take in its tail.", "The empty d shell of Rb isn't projected on, though those of Ca, Sr and Ba are. So the other atoms' figures take in part of that weight, and can read up to about a fifth higher than they would beside one of those three.", "Most metals' empty p shells aren't projected on, so their neighbours' counts and shares take in part of that weight.", "The empty d shell of Sr is projected on for the shares, and not for the counts.", "The d shells of Sr and Ce are wide enough to take in part of the neighbours' states, so their weight in the filled states and at the Fermi level can be too high.", "These states are calculated without spin–orbit coupling, which would split Ce 4f and Rb 4p.", "The remaining notes are on the crystal's structure and ground state.", "r²SCAN+U can choose the wrong magnetic order, or give one to a crystal that really has none."], "caution": "The crystal's structure or ground state is in some doubt; see the notes after the results.", "values": {"filled_shells": {"Rb 4p": {"electrons_per_atom": 5.9, "centre_eV": -12.4, "lower_mark_eV": -13.0, "upper_mark_eV": -12.1}, "Ce 5d": {"electrons_per_atom": 1.4, "centre_eV": -3.95, "lower_mark_eV": -4.4, "upper_mark_eV": -3.1}, "Ce 4f": {"electrons_per_atom": 1.0, "centre_eV": -1.42, "lower_mark_eV": -3.3, "upper_mark_eV": 0.0}, "O 2p": {"electrons_per_atom": 5.0, "centre_eV": -3.33, "lower_mark_eV": -4.2, "upper_mark_eV": -2.6}}, "states_at_the_fermi_level_per_eV_per_atom": 0.73, "mean_states_per_eV_per_atom_in_ranges_from_the_fermi_level": {"−1.5 to 0 eV": 0.056, "−0.3 to 0 eV": 0.28, "0 to 0.3 eV": 0.28, "0 to 1.5 eV": 0.28}, "shares_at_the_fermi_level_percent": {"Ce 4f": 99}, "states_at_the_fermi_level_per_eV_per_atom_of_its_element": {"Sr 4d": 0.016, "Ce 5d": 0.006, "Ce 4f": 4.31, "O 2p": 0.007}}, "structure": {"cell": {"a": 6.324, "b": 10.948, "c": 6.854, "beta": 107.91}, "sites": [["Rb", "2a", 0, 0, 0], ["Rb", "4g", 0, 0.3369, 0], ["Sr", "2d", 0, 0.5, 0.5], ["Ce", "4h", 0, 0.1668, 0.5], ["O", "4i", 0.2032, 0, 0.6807], ["O", "8j", 0.2395, 0.3212, 0.6822]], "relaxed_in": "r²SCAN+U (U = 1 eV on Ce)", "starting_structure": "a guess, made by putting other elements into another crystal's structure, and relaxing or resizing it with learned potentials"}, "ground_state": {"method": "r²SCAN+U", "program": "dft", "energy_above_hull_meV_per_atom": 0, "magnetic_order": "ferromagnetic", "kind_of_order_is_decided_in_this_method": false}, "notes_on_the_results": {"notes": ["Within 1.5 eV of the Fermi level the density of states, per eV and atom and averaged over about 0.1 eV, is highest (1.64) at the upper end of that range. Unaveraged, it is under 0.002, as in a gap or a very light band, from about −2.48 to −0.12 eV.", "The remaining notes are on the crystal's structure and ground state.", "The magnetic order is undecided, since the lowest states are too close to rank with confidence.", "The electrons with a U may settle in several states, and this is the lowest that a search found in this cell.", "The ground state's Fermi level lies less than 0.1 eV above a gap of about 2.4 eV, with 1 electron between them for every 12 atoms, and less than 0.1 eV below a gap of about 1.0 eV, with 1 hole between them for every 12 atoms.", "The crystal comes out as a metal with its U, which suits insulators: a U favours moments, and an order of charges or orbitals that would open a gap can be missed."]}, "run_times": {"this_property": ["r²SCAN+U single point with density of states, 2 runs (12 atoms, 294 k-points, 1,690-point k-mesh for the density of states, spin-polarised): 70 to 77 s each on 16 vCPUs (AMD EPYC).", "Of these, the runs added for the analysis of the shells (methods run: r²SCAN+U) used 21 vCPU-minutes.", "Of these, the runs added for the analysis of the Fermi level (methods run: r²SCAN+U) used 19 vCPU-minutes.", "A calculation may also rest on runs that weren't added for it."]}}